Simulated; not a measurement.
{"formula": "CrSeS", "space_group": "R3m", "property": "orbital make-up of the electronic states", "method": {"name": "r²SCAN+rVV10, with Löwdin's projections of the states", "program": "our DFT code", "known_error": "In our tests on 61 crystals, our DFT code and VASP agreed within 0.05 eV on a centre and 1 point on a share nine times in ten, but another choice of orbitals often changes a share by 10 to 60% of itself, and typically moves a centre by 0.1 eV, or by 0.3 for an early metal's d and 0.7 for a metal's p."}, "notes": ["Our DFT code projects the states on free atoms' orbitals, made orthogonal by Löwdin's method, and our own script averages over energy, so counts and shares are approximate.", "A shell's centre is the mean energy of the middle 80% of its filled states, over all its element's atoms, and its marks are the means around their 10% and 90% points. Its count includes its share of the bonds, so a formally empty shell has one too.", "Energies are from the Fermi level, and states are counted down to −17 eV. A shell may have gaps between its marks, so its centre is a mean and needn't be a level. Weight in a distant band can pull a mark far out, and the centre too.", "Densities of states are of both spins, and are converged to about 5%, except beside narrow peaks and in dips. Those at the Fermi level are averaged over about 0.1 eV, so beside a steep edge they take in its tail.", "The rest of the states lies in shells that aren't named, such as most elements' outer s, or in no orbital, as between the atoms. Most metals' empty p shells aren't projected on, so their neighbours' counts and shares take in part of that weight.", "These states are calculated without spin–orbit coupling, which would split Se 4p.", "The remaining notes are on the crystal's structure and ground state.", "Without a U, r²SCAN+rVV10 can turn an insulating sulfide or selenide with moments into a metal, as r²SCAN did GaV₄S₈ in our tests, though most such metals had no gap in HSE06 either.", "r²SCAN+rVV10 can give a metal moments that are too large, or that the real one lacks, and can choose the wrong order."], "structure": {"cell": {"a": 3.383, "c": 17.74}, "sites": [["Cr", "3a", 0, 0, 0], ["Se", "3a", 0, 0, 0.2433], ["S", "3a", 0, 0, 0.7374]], "relaxed_in": "r²SCAN+rVV10", "starting_structure": "a calculated one from the Alexandria database"}, "values": {"filled_shells": {"Cr 3d": {"electrons_per_atom": 4.8, "centre_eV": -2.16, "lower_mark_eV": -5.5, "upper_mark_eV": -0.5}, "Se 4p": {"electrons_per_atom": 4.3, "centre_eV": -2.52, "lower_mark_eV": -4.6, "upper_mark_eV": -0.6}, "S 3p": {"electrons_per_atom": 4.5, "centre_eV": -3.0, "lower_mark_eV": -4.8, "upper_mark_eV": -0.9}}, "states_at_the_fermi_level_per_eV_per_atom": 0.52, "mean_states_per_eV_per_atom_in_ranges_from_the_fermi_level": {"−1.5 to 0 eV": 0.89, "−0.3 to 0 eV": 0.75, "0 to 0.3 eV": 0.41, "0 to 1.5 eV": 0.22}, "shares_at_the_fermi_level_percent": {"Cr 3d": 39, "Se 4p": 35, "S 3p": 24, "the rest": 3}, "states_at_the_fermi_level_per_eV_per_atom_of_its_element": {"Cr 3d": 0.61, "Se 4p": 0.54, "S 3p": 0.37}}, "ground_state": {"method": "r²SCAN+rVV10", "program": "our DFT code", "energy_above_hull_meV_per_atom": 120, "magnetic_order": "ferromagnetic"}, "notes_on_the_results": {"notes": ["Within 1.5 eV of the Fermi level the density of states, per eV and atom and averaged over about 0.1 eV, is highest (1.23) at −0.95 eV. It stays above half of that from −2.58 to −0.08 eV, which reaches beyond those 1.5 eV. Unaveraged, it is under 0.002, as in a gap or a very light band, from about +1.13 to +1.48 eV.", "The remaining notes are on the crystal's structure and ground state.", "The crystal's relaxation began in space group Cm with 3 atoms in the primitive cell, and ended within 0.03 Å of the higher symmetry of space group R3m."]}, "run_times": {"this_property": ["Our DFT code, r²SCAN+rVV10 single point with density of states (3 atoms, 13×13×13 k-mesh, 24×24×24 k-mesh for the density of states, spin-polarised): 50 s on 16 vCPUs (AMD EPYC)."]}}